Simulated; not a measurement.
{"formula": "LaPdAg2", "space_group": "Cmcm", "property": "plasma frequency and Fermi velocity", "method": {"name": "r²SCAN", "program": "The DFT code and BoltzTraP2 26.3.1", "known_error": "In our tests on 28 metals, its plasma frequencies missed the measured ones by 13% in the median and were mostly too high, most of all in the magnets Fe and FeSn, at 1.7 and 2.6 times the measured."}, "notes": ["BoltzTraP2 interpolated the bands from 1400 irreducible k-points. The sums over the Fermi surface are at 300 K, without spin–orbit coupling. The plasma frequency is Drude's, unscreened. All electrons are taken to have one mean free path λ, which isn't calculated. Correlations that make electrons heavier are left out."], "values": {"plasma_frequency_eV": 3.66, "rms_fermi_velocity_1e5_m_per_s": 5.35, "resistivity_times_mean_free_path_1e-16_ohm_m2": 20.5, "lowest_plasma_frequency_eV": 2.38, "highest_plasma_frequency_eV": 4.26, "resistivity_times_mean_free_path_along_best_axis_1e-16_ohm_m2": 15.5, "resistivity_times_mean_free_path_along_worst_axis_1e-16_ohm_m2": 42.7}, "structure": {"cell": {"a": 4.466, "b": 10.046, "c": 7.696}, "sites": [["La", "4c", 0, 0.0753, 0.25], ["Pd", "4c", 0, 0.7877, 0.25], ["Ag", "8f", 0, 0.3646, 0.0557]], "relaxed_in": "r²SCAN", "starting_structure": "a calculated one from the Open Quantum Materials Database"}, "ground_state": {"method": "r²SCAN", "program": "dft", "energy_above_hull_meV_per_atom": 8, "magnetic_order": "none"}, "notes_on_the_results": {"notes": ["The plasma frequency is 4.26 eV along c, 4.06 along a and 2.38 along b, with a root mean square of 3.66. On their own k-mesh, these sums have 0.39 states per eV and atom at the Fermi level.", "The resistivity times λ is 15.5 × 10⁻¹⁶ Ω m² along c, 17.0 along a and 42.7 along b, with a harmonic mean of 20.5."]}, "run_times": {"this_property": ["r²SCAN single point with band energies (8 atoms, 320 k-points, bands at 90 k-points): 26 s on 4 vCPUs (AMD EPYC).", "r²SCAN single point with band energies, 7 runs (8 atoms, 320 k-points): from 13 s (bands at 320 k-points) to 21 s (bands at 700 k-points) on 16 vCPUs (AMD EPYC), summing to 1.9 min.", "BoltzTraP2, band interpolation and Boltzmann transport, 4 runs (8 atoms, 6 bands): from 5 s (90 irreducible k-points) to 17 s (1,400 irreducible k-points) on 4 vCPUs (AMD EPYC), summing to 34 s.", "Together these used 35 vCPU-minutes."]}}